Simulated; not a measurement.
{"formula": "BaMgNiF6", "space_group": "P-31c", "property": "surface energy and band edges", "of": {"face": "(1 0 -1 0)", "termination": "half a plane of Ba2F4, with MgNi at 1.53 Å beneath it as cut"}, "method": {"name": "r²SCAN+U (U = 2.4 eV on Ni) on a slab, with HSE06 for the band edges that are marked so", "program": "dft", "known_error": "Magnets with a gap are untested, and on ten faces of other crystals ionisation energies were on average 0.8 eV too low in r²SCAN and 0.4 eV off in HSE06, and up to 1.7 and 1.1 too low. No slab in those tests had a U."}, "notes": ["The slab was started in the crystal's magnetic order, and no other was tried at the face.", "The band edges are the crystal's own, and leave out the face's states in the gap.", "The moments are sizes, for each element's outermost atoms, however deep those lie. Each is within a sphere whose radius is about 0.4 of its atom's shortest bond, so a change in that bond at the face changes the value by that alone.", "The cut leaves half of one plane on each side, and a face that ends in a whole plane can have very different values.", "The cut breaks 6.8 Ba–F (2.61 Å), 3.4 Mg–F (1.99 Å) and 3.4 Ni–F (2.01 Å) bonds per nm², for the two new faces together.", "With a U, the d or f electrons at a face may have several states, and no other was sought.", "The slab is bare and stoichiometric. A learned potential (PET-OMat) chose its cut and starting positions, from which r²SCAN+U relaxed it, with its middle held. A reconstruction may have been missed.", "The remaining notes are on the crystal's structure and ground state.", "In our tests on five chlorides and bromides, the gap in r²SCAN with a U was up to 1.5 eV too narrow. We have tested no fluoride, whose gap may be several eV too narrow.", "r²SCAN+U can choose the wrong magnetic order, or give one to a crystal that really has none."], "caution": "The crystal's structure or ground state is in some doubt; see the notes after the results.", "structure": {"cell": {"a": 5.296, "c": 11.162}, "sites": [["Ba", "2b", 0, 0, 0], ["Mg", "2c", "1/3", "2/3", 0.25], ["Ni", "2d", "2/3", "1/3", 0.25], ["F", "12i", 0.0032, 0.3791, 0.1502]], "relaxed_in": "r²SCAN+U (U = 2.4 eV on Ni)", "starting_structure": "a calculated one from the Alexandria database", "slab": {"atoms": 90, "thickness_A": 22.9, "surface_cell": {"a": 5.3, "b": 11.16, "gamma": 90.0}}}, "values": {"surface_energy_J_per_m2": 0.71, "ionisation_energy_eV": 6.97, "electron_affinity_eV": 1.49, "ionisation_energy_hse06_eV": 7.51, "electron_affinity_hse06_eV": 0.94, "gap_at_face_eV": 4.49, "filled_surface_states_above_valence_top_eV": 0.16, "empty_surface_states_below_conduction_bottom_eV": 0.84, "tensile_surface_stress_averaged_over_directions_N_per_m": 0.1, "outer_atoms_move_out_from_slab_middle_A": {"F": {"least": -0.16, "greatest": 0.03}, "Ba": -0.39}, "moment_within_spheres_of_topmost_atoms_μB": {"Ni": 1.71}, "their_moment_within_spheres_in_the_crystal_μB": {"Ni": 1.75}}, "ground_state": {"method": "r²SCAN+U", "program": "dft", "energy_above_hull_meV_per_atom": 28, "magnetic_order": "ferromagnetic", "kind_of_order_is_decided_in_this_method": false}, "notes_on_the_results": {"notes": ["Another cut of this face gives 0.73 J/m².", "The remaining notes are on the crystal's structure and ground state.", "The magnetic order is undecided, since the lowest states are too close to rank with confidence."]}, "run_times": {"this_property": ["The learned potential PET-OMat, first guess at the structure, which DFT may not use (18 atoms): 12 s on 4 vCPUs (AMD EPYC).", "The learned potential PET-OMat, screening and relaxations of candidate slabs, 4 runs: from 50 s (at most 96 atoms, 1 face) to 5.2 min (at most 96 atoms, 12 faces) on 16 vCPUs, summing to 11 min.", "r²SCAN+U relaxation in a fixed cell, 10 runs (8 k-points, spin-polarised, cell with vacuum): from 43 s (54 atoms, 5 steps) to 6.5 min (90 atoms, 5 steps) on 16 vCPUs, summing to 26 min.", "r²SCAN+U single point, 17 runs (spin-polarised, cell with vacuum): from 24 s (54 atoms, 8 k-points) to 4.0 min (90 atoms, 8 k-points) on 16 vCPUs, summing to 27 min.", "r²SCAN+U single point, 3 runs (18 atoms, spin-polarised): from 27 s (48 k-points) to 73 s (56 k-points) on 4 vCPUs (Intel Xeon), summing to 2.6 min.", "r²SCAN+U single point with band energies, 5 runs (90 atoms, 8 k-points, bands at 22 k-points, spin-polarised, cell with vacuum): 2.5 to 6.6 min each on 16 vCPUs, summing to 21 min.", "r²SCAN+U single point with band energies (18 atoms, 32 k-points, bands at 1 k-point, spin-polarised): 11 s on 4 vCPUs (Intel Xeon).", "HSE06 single point with band energies (18 atoms, 32 k-points, bands at 2 k-points, spin-polarised): 63 s on 16 vCPUs (AMD EPYC).", "HSE06 single point, 5 runs (54 atoms, spin-polarised, cell with vacuum): from 3.0 min (3 k-points) to 6.9 min (6 k-points) on 16 vCPUs, summing to 23 min.", "Together these used 29 vCPU-hours.", "These runs were for 5 cuts of its faces together."]}}